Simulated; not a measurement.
{"formula": "Cs2DyTmSe4", "space_group": "P2/m", "property": "effective masses", "method": {"name": "r²SCAN+rVV10 without spin–orbit coupling or phonons, as the bare bands' conductivity masses, averaged over each edge's carriers at 300 K", "program": "Our DFT code and BoltzTraP2 26.3.1", "known_error": "We have no test with 4f electrons in the core, and in our tests against HSE06 with spin–orbit coupling, r²SCAN's mean masses were 8% off for the electrons of 12 semiconductors and 13% off for the holes of nine, which were mostly too light."}, "notes": ["A carrier's mass is the harmonic mean over directions.", "The distance to the next band is the least at one k-point, among the states within 0.1 eV of the edge.", "Real 4f levels, which are left out, can lie within the gap, and then take the place of a band edge.", "The remaining notes are on the crystal's structure and ground state.", "Dy and Tm are calculated as trivalent, with their 4f electrons held in the core, so those moments and levels are left out. Their PAW files are pslibrary's, regenerated with an added f projector that was set by agreement with VASP.", "Tm's empty 4f level may really lie below the conduction band, and narrow the gap.", "The gap in r²SCAN+rVV10 is usually too narrow, unless a real 4f level lies inside it."], "values": {"electron_mass_mₑ": 0.45, "electron_masses_by_direction_mₑ": {"along b": 0.41, "along a": 0.43, "normal to the ab plane": 0.55}, "electron_density_of_states_mass_mₑ": 1.1, "effective_density_of_conduction_states_at_300_K_per_cm3": 2.9e+19, "conduction_bottom_at": "Γ", "distance_to_the_next_conduction_band_eV": 0.0, "hole_mass_mₑ": 0.71, "hole_masses_by_direction_mₑ": {"along a": 0.5, "along b": 0.5, "normal to the ab plane": 3.9}, "hole_density_of_states_mass_mₑ": 1.5, "effective_density_of_valence_states_at_300_K_per_cm3": 4.5e+19, "valence_top_at": "Γ", "distance_to_the_next_valence_band_eV": 0.0}, "structure": {"cell": {"a": 7.231, "b": 4.175, "c": 8.647, "beta": 106.18}, "sites": [["Cs", "1a", 0, 0, 0], ["Cs", "1e", 0.5, 0.5, 0], ["Dy", "1f", 0, 0.5, 0.5], ["Tm", "1g", 0.5, 0, 0.5], ["Se", "2m", 0.2316, 0, 0.686], ["Se", "2n", 0.2746, 0.5, 0.3152]], "relaxed_in": "r²SCAN+rVV10", "starting_structure": "a calculated one from the Alexandria database"}, "ground_state": {"method": "r²SCAN+rVV10", "program": "our DFT code", "energy_above_hull_meV_per_atom": 2, "magnetic_order_without_4f_moments": "none"}, "notes_on_the_results": {"notes": ["Two bands meet at the valence top, to within 5 meV."]}, "run_times": {"this_property": ["Our DFT code, r²SCAN+rVV10 single point with band energies (8 atoms, 36 k-points, bands at 63 k-points): 17 s on 4 vCPUs (Intel Xeon).", "Our DFT code, r²SCAN+rVV10 single point with band energies, 5 runs (8 atoms, 36 k-points): from 6 s (bands at 114 k-points) to 33 s (bands at 320 k-points) on 16 vCPUs, summing to 80 s.", "BoltzTraP2, band interpolation and Boltzmann transport (8 atoms, 5 bands, 685 irreducible k-points): 32 s on 4 vCPUs (AMD EPYC).", "Together these used 25 vCPU-minutes."]}}